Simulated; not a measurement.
{"formula": "RuS2", "space_group": "Pa-3", "property": "relaxed structure and ground state", "method": {"name": "r²SCAN+rVV10", "program": "dft", "in_general": "The crystal is relaxed with density functional theory in a plane-wave PAW code, using r²SCAN+rVV10, with spin. That is r²SCAN, a meta-GGA functional, with the nonlocal rVV10 term for dispersion forces. DFT starts from a learned potential's guess (PET-MAD or PET-OMat) where that lies near the starting structure, and from the starting structure too where the guess goes far. A few collinear magnetic orders are tried wherever a moment survives, and the relaxation keeps the starting symmetry unless such an order lowers it. All this is at 0 K, for perfectly ordered crystals, without zero-point energy, spin–orbit coupling or a Hubbard U."}, "structure": {"cell": {"a": 5.617}, "sites": [["Ru", "4a", 0, 0, 0], ["S", "8c", 0.3877, 0.3877, 0.3877]], "relaxed_in": "r²SCAN+rVV10", "starting_structure": "a measured one from the Crystallography Open Database", "before_relaxation": {"space_group": "Pa-3", "cell": {"a": 5.611}, "sites": [["Ru", "4a", 0, 0, 0], ["S", "8c", 0.3883, 0.3883, 0.3883]]}}, "values": {"volume_Å3_per_atom": 14.77, "density_g_per_cm3": 6.19, "formation_energy_eV_per_atom": -0.74, "cohesive_energy_eV_per_atom": 5.02, "band_gap_eV": 0.85, "least_direct_gap_eV": 1.12, "magnetic_order": "none"}, "measured": ["Measured at an unlisted temperature: a = 5.611 Å (Lutz et al., Acta Crystallographica C, 1990; COD 9016356). The relaxed volume is 0.3% larger. In the measured cell, the relaxed fractional coordinates put every atom within 0.01 Å of its measured place."], "notes_on_the_results": {"notes": ["Relaxed RuS₂: space group Pa-3, 12 atoms in the primitive cell, 14.77 Å³ per atom, 6.19 g/cm³", "Neighbours: Ru has 6 S at 2.35 Å [RuS₆ octahedron, angles 86 to 94°]. S has 1 S at 2.18 Å and 3 Ru at 2.35 Å. The shortest Ru–Ru distance is 3.97 Å.", "Formation energy: −0.740 eV per atom, from hcp Ru (space group P6_3/mmc) and orthorhombic S₈ (space group Fddd).", "Cohesive energy: 5.02 eV per atom, from free atoms. The elements' own are Ru 6.69, S 3.08. The calculated values leave out spin–orbit coupling.", "Magnetism: no moments survive from a start with parallel spins.", "Band gap (r²SCAN+rVV10): 0.85 eV, indirect, from a point near k = (0.45, 0, 0) to Γ. The least direct gap is 1.12 eV, at Γ. Here k is in the reciprocal axes of the conventional cell."]}, "run_times": {"this_calculation": ["r²SCAN+rVV10 single point, 3 runs (12 atoms): from 5 s (250 k-points) to 26 s (54 k-points, spin-polarised) on 4 vCPUs, summing to 41 s.", "r²SCAN+rVV10 relaxation (12 atoms, 5×5×5 k-mesh, 5 steps): 30 s on 4 vCPUs (Intel Xeon).", "r²SCAN+rVV10 single point with band energies, 3 runs (12 atoms, 128 k-points): from 5 s (bands at 13 k-points) to 8 s (bands at 59 k-points) on 4 vCPUs (AMD EPYC), summing to 18 s.", "Together these used 5.9 vCPU-minutes."]}}